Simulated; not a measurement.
{"material": "amorphous Ta₀.₈Nb₀.₂O₁.₅₂N₀.₆₅ on monolayer MoS₂", "family": "amorphous insulators on monolayer channels", "design": {"channel": "MoS2", "host": "Ta", "guest": "Nb", "share": 0.2, "nitrogen": 0.3}, "what": "one periodic stack of amorphous Ta₀.₈Nb₀.₂O₁.₅₂N₀.₆₅ and monolayer MoS₂, with two interfaces", "formula": "Mo12Nb7Ta28H8N23O57S24", "method": "A stack is periodic, with one perfect trigonal prismatic sheet of 12 formula units between the two faces of a film of the insulator. The film was melted and quenched alone by the learned potential PET-MAD, with every mass set to 25 u, and four hydrogens on each face, which extra anions balance (two H₂O in an oxide). Restraints kept it within 21 Å, the anions apart, and each hydrogen on an anion near its face. That potential, with D3's dispersion, laid the sheet on the film and set the stack's height. Then r²SCAN+rVV10 relaxed its atoms for up to about eight steps at Γ, and r²SCAN at one other k-point lined up the sheet and the film's middle by the potentials at their atoms. The insulator's edges are medians over 6 cells of the glass alone, which PET-MAD quenched and r²SCAN relaxed. They are from PBE0 with 1/ε∞ of exact exchange, in one snapshot of PET-MAD's zero-point and 300 K vibrations. The sheet is cut from the 2H crystal, as r²SCAN+rVV10 relaxes that. Its edges are the free sheet's in HSE06, each moved as spin–orbit coupling moves r²SCAN's. The code is our DFT code, but for the crystal, the spin–orbit shifts and the glass's ε∞, which are VASP's.", "check_against_measurements": {"summary": "This method failed its check, against 20 barriers for holes by photoemission on MoS₂ and WS₂ of one or more layers. A change of insulator was 1.31 eV off (root mean square), where 0.5 was allowed and predicting no change gives 1.28. The values were 1.0 eV off, and the worst, one each of TiO₂ and ZnO, 2.5 eV. Three changes of channel on silica were 0.95 eV off, against 0.57. Six conduction edges by internal photoemission were from 0.4 eV too low to 1.4 eV too high. These figures are from before hydrogen was tethered to the anions in the melt. The channel's gap, which the barrier for electrons subtracts, is unchecked, as are the density, the permittivity and the bonds.", "properties": {}}, "caveats": ["The barriers rest on the dipoles of the film's faces, which the potential and the assumed amount of hydrogen set, and the standard errors leave that out. The potential feels no long-range field, and nothing keeps a film unpolarised. So a stack's barriers are for the film's middle, between faces whose own can differ by 2 eV. An insulator that is grown on a sheet may meet it quite differently, and its screening of the sheet's gap isn't included.", "A stack has a gap if r²SCAN gives it over 0.3 eV at its one k-point. The others are averaged in, and the mean is unsound if they are the majority.", "By our own rule, a cell is partly crystallised if its cations' strongest Bragg peak is over half a perfect crystal's. Glassy ones have 0.15 to 0.4 of it, and some lie between.", "The hybrid's gaps of these glasses can miss those of real films by about 2 eV either way. Silica's is 9.9 eV against a measured 8.9 (Afanas'ev and Stesmans, 2000).", "The quick quench leaves defects in some films, such as molecules of water, or silicon with under four anions."], "this_stack": {"electron_barrier_ev": -0.22, "hole_barrier_ev": 1.775, "r2scan_gap_at_one_k_point_ev": 1.246}, "mean_of_all_stacks": {"electron_barrier_ev": 0.465, "hole_barrier_ev": 1.091, "percent_with_a_gap": 100.0}, "partly_crystallised": false, "strongest_bragg_peak_of_the_cations": 0.33, "closest_pair_across_without_hydrogen": {"atoms": "S–O", "angstrom": 2.86}, "hydrogens_on_no_anion": 0, "oxygens_with_two_or_more_hydrogens": 2, "quench_ps": 14.4, "structure_from_learned_potential": {"lattice_angstrom": [[11.0, 0.0, 0.0], [-5.5, 9.526, 0.0], [0.0, 0.0, 27.502]], "sites_fractional": [["Mo", 0.1693, 0.6558, 0.0526], ["S", 0.8376, 0.3225, 0.9977], ["S", 0.836, 0.3205, 0.1102], ["Mo", 0.3355, 0.988, 0.052], ["S", 0.0012, 0.6538, 0.9965], ["S", 0.0043, 0.6577, 0.1095], ["Mo", 0.1675, 0.1537, 0.0509], ["S", 0.8347, 0.8213, 0.996], ["S", 0.8362, 0.8232, 0.109], ["Mo", 0.3354, 0.4885, 0.052], ["S", 0.0001, 0.1557, 0.9954], ["S", 0.0027, 0.1542, 0.1086], ["Mo", 0.5023, 0.8222, 0.0523], ["S", 0.168, 0.4886, 0.9961], ["S", 0.1702, 0.4897, 0.1091], ["Mo", 0.502, 0.3206, 0.0524], ["S", 0.1686, 0.9868, 0.9951], ["S", 0.169, 0.9893, 0.1081], ["Mo", 0.6691, 0.6556, 0.053], ["S", 0.3369, 0.3225, 0.9949], ["S", 0.332, 0.3184, 0.1072], ["Mo", 0.8348, 0.9883, 0.0523], ["S", 0.5035, 0.6557, 0.9957], ["S", 0.5011, 0.6557, 0.1089], ["Mo", 0.6692, 0.1547, 0.0529], ["S", 0.3357, 0.8215, 0.9957], ["S", 0.336, 0.8228, 0.1087], ["Mo", 0.8371, 0.4881, 0.0541], ["S", 0.5036, 0.1552, 0.9958], ["S", 0.501, 0.1542, 0.1089], ["Mo", 0.0021, 0.8219, 0.0523], ["S", 0.6724, 0.4886, 0.998], ["S", 0.6677, 0.4881, 0.1099], ["Mo", 0.0028, 0.3219, 0.0532], ["S", 0.6686, 0.989, 0.9959], ["S", 0.6686, 0.9878, 0.1091], ["N", 0.0645, 0.0197, 0.4653], ["O", 0.4474, 0.502, 0.536], ["Ta", 0.3833, 0.2804, 0.7954], ["O", 0.0766, 0.664, 0.6528], ["O", 0.6967, 0.6078, 0.4458], ["O", 0.4309, 0.2374, 0.8558], ["N", 0.1716, 0.4736, 0.5741], ["O", 0.5674, 0.6774, 0.6808], ["Ta", 0.9979, 0.9853, 0.3581], ["O", 0.266, 0.5627, 0.3746], ["O", 0.0531, 0.0896, 0.2988], ["O", 0.0773, 0.7858, 0.8698], ["O", 0.2703, 0.1001, 0.7711], ["O", 0.2258, 0.9348, 0.6705], ["Ta", 0.1342, 0.8141, 0.6091], ["N", 0.1667, 0.932, 0.5334], ["N", 0.5781, 0.6446, 0.3554], ["O", 0.0286, 0.3829, 0.8545], ["O", 0.3361, 0.0158, 0.4447], ["O", 0.7718, 0.2643, 0.3484], ["O", 0.8858, 0.949, 0.5473], ["Ta", 0.4651, 0.8039, 0.6535], ["Ta", 0.0913, 0.0604, 0.5384], ["O", 0.83, 0.8886, 0.6633], ["Ta", 0.7219, 0.1651, 0.6758], ["O", 0.5871, 0.698, 0.2502], ["Ta", 0.1747, 0.4492, 0.808], ["O", 0.8542, 0.1841, 0.5416], ["Ta", 0.5344, 0.4753, 0.4802], ["O", 0.3806, 0.2369, 0.5753], ["O", 0.3621, 0.8414, 0.5034], ["Ta", 0.635, 0.3291, 0.3305], ["Nb", 0.5653, 0.2878, 0.5774], ["O", 0.7039, 0.5628, 0.7174], ["Nb", 0.4852, 0.4928, 0.2545], ["O", 0.1942, 0.0319, 0.3667], ["Ta", 0.4991, 0.0114, 0.4807], ["Ta", 0.7438, 0.99, 0.5604], ["O", 0.4827, 0.3596, 0.3615], ["Nb", 0.2628, 0.6798, 0.5494], ["Ta", 0.2719, 0.372, 0.5699], ["Ta", 0.336, 0.7748, 0.7657], ["O", 0.4136, 0.4359, 0.1985], ["Ta", 0.1519, 0.9484, 0.7284], ["O", 0.2795, 0.3599, 0.8207], ["O", 0.6346, 0.1951, 0.6162], ["O", 0.4936, 0.1508, 0.3625], ["O", 0.0973, 0.0918, 0.7028], ["Ta", 0.3832, 0.4761, 0.3696], ["O", 0.8316, 0.1024, 0.6268], ["O", 0.9369, 0.7064, 0.4913], ["Ta", 0.3584, 0.1678, 0.3993], ["N", 0.7218, 0.3014, 0.8994], ["O", 0.5833, 0.3961, 0.793], ["O", 0.8865, 0.4266, 0.5649], ["Ta", 0.7652, 0.7635, 0.7164], ["N", 0.7722, 0.5101, 0.3558], ["O", 0.7717, 0.303, 0.7985], ["O", 0.358, 0.4355, 0.6348], ["O", 0.128, 0.7064, 0.4321], ["O", 0.9594, 0.818, 0.7323], ["N", 0.091, 0.2075, 0.5962], ["N", 0.7221, 0.8323, 0.7707], ["O", 0.0342, 0.3637, 0.4381], ["Ta", 0.7733, 0.4488, 0.7564], ["N", 0.7761, 0.0685, 0.8435], ["O", 0.2667, 0.5858, 0.4838], ["O", 0.6156, 0.1673, 0.2733], ["O", 0.433, 0.521, 0.4372], ["O", 0.0774, 0.972, 0.6113], ["O", 0.6005, 0.845, 0.5997], ["O", 0.9144, 0.7091, 0.5976], ["N", 0.308, 0.6839, 0.7034], ["O", 0.4616, 0.294, 0.4569], ["O", 0.1248, 0.4129, 0.7436], ["Ta", 0.7486, 0.0957, 0.3739], ["O", 0.3365, 0.4341, 0.3], ["O", 0.207, 0.8394, 0.7683], ["N", 0.9167, 0.0847, 0.3932], ["Ta", 0.6305, 0.3914, 0.8677], ["N", 0.8099, 0.5546, 0.8278], ["Ta", 0.1638, 0.5595, 0.4303], ["N", 0.6558, 0.9653, 0.3241], ["Ta", 0.5078, 0.4787, 0.6757], ["N", 0.9492, 0.3561, 0.6579], ["N", 0.2876, 0.6409, 0.8153], ["O", 0.8099, 0.1265, 0.7312], ["Nb", 0.111, 0.8716, 0.4672], ["N", 0.0973, 0.6741, 0.5517], ["O", 0.5108, 0.9277, 0.7848], ["Nb", 0.0924, 0.2175, 0.444], ["O", 0.6733, 0.4605, 0.5326], ["O", 0.6168, 0.0511, 0.4241], ["Ta", 0.8268, 0.2588, 0.8562], ["O", 0.5983, 0.4201, 0.6313], ["Ta", 0.6601, 0.7959, 0.3097], ["N", 0.559, 0.9775, 0.6825], ["O", 0.9611, 0.8141, 0.4005], ["O", 0.6865, 0.2944, 0.71], ["O", 0.5516, 0.1599, 0.5225], ["O", 0.4092, 0.3641, 0.7272], ["Ta", 0.077, 0.5235, 0.6951], ["N", 0.3246, 0.8009, 0.6068], ["Ta", 0.8823, 0.5914, 0.5465], ["N", 0.184, 0.2558, 0.5078], ["O", 0.6299, 0.953, 0.5069], ["N", 0.2386, 0.2767, 0.3997], ["Nb", 0.7743, 0.6639, 0.3812], ["N", 0.9635, 0.5421, 0.7409], ["Ta", 0.996, 0.0599, 0.6467], ["Nb", 0.7082, 0.9952, 0.782], ["O", 0.6017, 0.5036, 0.9047], ["N", 0.5968, 0.3965, 0.2671], ["Ta", 0.9732, 0.3214, 0.5906], ["N", 0.8401, 0.8253, 0.3246], ["H", 0.1371, 0.1787, 0.2939], ["H", 0.6228, 0.088, 0.2874], ["H", 0.5321, 0.1273, 0.2535], ["H", 0.6291, 0.3726, 0.2355], ["H", 0.1538, 0.8199, 0.8471], ["H", 0.12, 0.8068, 0.9015], ["H", 0.7909, 0.6365, 0.827], ["H", 0.9079, 0.5985, 0.8428]]}, "structure_after_r2scan": {"lattice_angstrom": [[11.0, 0.0, 0.0], [-5.5, 9.526, 0.0], [0.0, 0.0, 27.502]], "sites_fractional": [["Mo", 0.2053, 0.6283, 0.0528], ["S", 0.8734, 0.2952, 0.9963], ["S", 0.872, 0.2941, 0.1098], ["Mo", 0.3717, 0.9615, 0.0525], ["S", 0.038, 0.6276, 0.996], ["S", 0.0391, 0.6289, 0.1097], ["Mo", 0.2052, 0.128, 0.052], ["S", 0.8709, 0.7943, 0.9959], ["S", 0.8719, 0.7953, 0.1096], ["Mo", 0.3724, 0.4618, 0.0526], ["S", 0.038, 0.1286, 0.9957], ["S", 0.0394, 0.1278, 0.1094], ["Mo", 0.5384, 0.795, 0.0528], ["S", 0.2053, 0.4617, 0.996], ["S", 0.2062, 0.4619, 0.1096], ["Mo", 0.5388, 0.2946, 0.0523], ["S", 0.2048, 0.9607, 0.9955], ["S", 0.205, 0.9619, 0.1091], ["Mo", 0.705, 0.6283, 0.053], ["S", 0.3726, 0.2955, 0.9953], ["S", 0.3717, 0.2934, 0.1085], ["Mo", 0.8717, 0.9616, 0.0526], ["S", 0.5391, 0.629, 0.9961], ["S", 0.5383, 0.6286, 0.1095], ["Mo", 0.7053, 0.1283, 0.0526], ["S", 0.3716, 0.7946, 0.9958], ["S", 0.3718, 0.7952, 0.1095], ["Mo", 0.8724, 0.4613, 0.0533], ["S", 0.5386, 0.1279, 0.9956], ["S", 0.5383, 0.1281, 0.1094], ["Mo", 0.038, 0.7947, 0.0526], ["S", 0.7075, 0.4623, 0.997], ["S", 0.7043, 0.4609, 0.1099], ["Mo", 0.0392, 0.295, 0.053], ["S", 0.705, 0.9616, 0.9958], ["S", 0.7053, 0.9617, 0.1095], ["N", 0.0579, 0.0333, 0.4677], ["O", 0.4332, 0.5116, 0.5386], ["Ta", 0.3794, 0.2893, 0.7969], ["O", 0.0633, 0.6724, 0.6521], ["O", 0.682, 0.6091, 0.4486], ["O", 0.4316, 0.2456, 0.856], ["N", 0.1555, 0.4872, 0.5793], ["O", 0.5606, 0.6835, 0.6803], ["Ta", 0.9815, 0.992, 0.3578], ["O", 0.2562, 0.5742, 0.378], ["O", 0.0382, 0.1095, 0.3023], ["O", 0.0839, 0.7717, 0.8598], ["O", 0.2593, 0.1105, 0.772], ["O", 0.219, 0.9496, 0.6687], ["Ta", 0.1231, 0.825, 0.6091], ["N", 0.1544, 0.9371, 0.5349], ["N", 0.5676, 0.6537, 0.359], ["O", 0.0428, 0.4241, 0.8497], ["O", 0.3215, 0.0228, 0.4457], ["O", 0.7534, 0.2676, 0.3488], ["O", 0.8833, 0.9684, 0.5467], ["Ta", 0.4508, 0.8083, 0.6503], ["Ta", 0.0914, 0.0771, 0.5411], ["O", 0.8172, 0.9016, 0.6642], ["Ta", 0.7043, 0.1689, 0.6775], ["O", 0.5744, 0.6971, 0.2517], ["Ta", 0.1867, 0.4759, 0.8031], ["O", 0.8417, 0.1977, 0.5422], ["Ta", 0.5175, 0.4802, 0.4825], ["O", 0.3557, 0.2308, 0.5746], ["O", 0.3506, 0.8437, 0.5007], ["Ta", 0.6171, 0.3337, 0.3317], ["Nb", 0.5417, 0.2834, 0.5782], ["O", 0.6986, 0.5701, 0.7163], ["Nb", 0.463, 0.493, 0.2539], ["O", 0.1781, 0.0399, 0.3678], ["Ta", 0.4857, 0.0159, 0.4797], ["Ta", 0.7367, 0.0031, 0.5592], ["O", 0.4646, 0.3654, 0.363], ["Nb", 0.2464, 0.6887, 0.5485], ["Ta", 0.2563, 0.3884, 0.5726], ["Ta", 0.359, 0.813, 0.7545], ["O", 0.3812, 0.4326, 0.1996], ["Ta", 0.1463, 0.9607, 0.7275], ["O", 0.2874, 0.3837, 0.8197], ["O", 0.6044, 0.1855, 0.6186], ["O", 0.4767, 0.1584, 0.3642], ["O", 0.09, 0.1035, 0.7025], ["Ta", 0.3693, 0.4838, 0.3714], ["O", 0.8159, 0.1129, 0.6266], ["O", 0.919, 0.7173, 0.4931], ["Ta", 0.341, 0.1753, 0.4012], ["N", 0.7339, 0.3159, 0.8977], ["O", 0.5795, 0.403, 0.7925], ["O", 0.8716, 0.4359, 0.5674], ["Ta", 0.7577, 0.7718, 0.7159], ["N", 0.7532, 0.5147, 0.3577], ["O", 0.7765, 0.3173, 0.7974], ["O", 0.3466, 0.4435, 0.6362], ["O", 0.1106, 0.7129, 0.4342], ["O", 0.9549, 0.8281, 0.7305], ["N", 0.0789, 0.2211, 0.598], ["N", 0.7155, 0.8378, 0.7708], ["O", 0.0133, 0.3681, 0.4382], ["Ta", 0.7675, 0.4578, 0.7559], ["N", 0.8008, 0.0936, 0.8424], ["O", 0.2435, 0.5832, 0.4851], ["O", 0.5951, 0.1692, 0.2743], ["O", 0.4202, 0.5293, 0.4397], ["O", 0.0644, 0.9831, 0.6122], ["O", 0.591, 0.8578, 0.5982], ["O", 0.9, 0.7189, 0.5979], ["N", 0.294, 0.689, 0.6962], ["O", 0.4454, 0.299, 0.4591], ["O", 0.1207, 0.4231, 0.7407], ["Ta", 0.7354, 0.101, 0.3739], ["O", 0.3226, 0.4455, 0.3023], ["O", 0.2159, 0.8561, 0.7627], ["N", 0.9034, 0.09, 0.395], ["Ta", 0.6336, 0.3981, 0.867], ["N", 0.8047, 0.5679, 0.8253], ["Ta", 0.1436, 0.5642, 0.4313], ["N", 0.6447, 0.9692, 0.3243], ["Ta", 0.4995, 0.4848, 0.6763], ["N", 0.9236, 0.3591, 0.6601], ["N", 0.3047, 0.6688, 0.8007], ["O", 0.7935, 0.1262, 0.7294], ["Nb", 0.0939, 0.8786, 0.4683], ["N", 0.0794, 0.6777, 0.5507], ["O", 0.5199, 0.9551, 0.7911], ["Nb", 0.0761, 0.2271, 0.4459], ["O", 0.6543, 0.4595, 0.5351], ["O", 0.5996, 0.0529, 0.4226], ["Ta", 0.8448, 0.2831, 0.8544], ["O", 0.5812, 0.4174, 0.6314], ["Ta", 0.6487, 0.7991, 0.3105], ["N", 0.5279, 0.9652, 0.6903], ["O", 0.9445, 0.8273, 0.4028], ["O", 0.6692, 0.2952, 0.7116], ["O", 0.5358, 0.1613, 0.5232], ["O", 0.4044, 0.372, 0.7278], ["Ta", 0.0659, 0.5324, 0.6948], ["N", 0.3118, 0.8181, 0.6039], ["Ta", 0.8647, 0.599, 0.5477], ["N", 0.1711, 0.271, 0.5096], ["O", 0.6225, 0.9637, 0.5057], ["N", 0.2257, 0.2891, 0.4026], ["Nb", 0.7584, 0.6697, 0.3839], ["N", 0.9604, 0.5566, 0.742], ["Ta", 0.9841, 0.0715, 0.6479], ["Nb", 0.7096, 0.0057, 0.7853], ["O", 0.6063, 0.5055, 0.9064], ["N", 0.5711, 0.3934, 0.2682], ["Ta", 0.9559, 0.3306, 0.5929], ["N", 0.8292, 0.8287, 0.3243], ["H", 0.1155, 0.1717, 0.2821], ["H", 0.6111, 0.0949, 0.2878], ["H", 0.5071, 0.123, 0.257], ["H", 0.5946, 0.3574, 0.2375], ["H", 0.1609, 0.8101, 0.837], ["H", 0.1248, 0.7855, 0.8917], ["H", 0.777, 0.6435, 0.8246], ["H", 0.9056, 0.618, 0.8384]]}, "definitions": "The barrier for holes is the channel's valence edge less the insulator's, and that for electrons is the insulator's conduction edge less the channel's. By our own rule, the glass's valence edge passes over one filled level for every 20 anions, which in oxides usually puts it 0.2 to 0.7 eV under the highest, and with nitrogen can put it further. Its conduction edge passes over up to as many empty levels that are spread over fewer than ten atoms.", "run_times": ["r²SCAN and HSE06 on the channel in our DFT code, 2 runs (3 to 12 atoms): 8 to 30 s each on 16 vCPUs (AMD EPYC, Intel Xeon).", "melt, quench and vibrations of the glass with PET-MAD, 6 runs (95 atoms): 1,629 to 1,989 s each on 4 vCPUs (AMD EPYC).", "r²SCAN relaxation of the glass in our DFT code, 6 runs (95 atoms): 158 to 408 s each on 16 vCPUs (AMD EPYC, Intel Xeon).", "levels of the glass in our DFT code, once with HSE06 and twice with dielectric-dependent PBE0, 6 runs (95 atoms): 181 to 330 s each on 16 vCPUs (AMD EPYC, Intel Xeon).", "melt and quench of the film with PET-MAD, 16 runs (123 atoms): 749 to 2,502 s each on 4 vCPUs (AMD EPYC, Intel Xeon).", "relaxation of the sheet on the film with PET-MAD and D3, 16 runs (159 atoms): 162 to 1,075 s each on 4 vCPUs (AMD EPYC, Intel Xeon).", "r²SCAN+rVV10 relaxation of the stack in our DFT code, 16 runs (159 atoms): 79 to 148 s each on 16 vCPUs (AMD EPYC, Intel Xeon)."]}